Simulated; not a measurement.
{"formula": "Y2ZrSe5", "space_group": "Cmcm", "property": "spin–orbit splittings at the band edges", "method": {"name": "r²SCAN with spin–orbit coupling", "program": "dft", "known_error": "In our tests on 11 semiconductors with no atom heavier than tellurium, r²SCAN's split-off energies were typically 5% under the measured ones (in Carrier and Wei, arXiv:cond-mat/0403409), while its gaps are usually too narrow, and its spin splittings have had only one test against measurement (Sakano et al., arXiv:1205.3005)."}, "notes": ["The bands, and so the gap, were made self-consistent with spin–orbit coupling, with no atom moved.", "The crystal has an inversion, which with time reversal keeps every level twofold, so no band's spins are split.", "Coordinates of k are in the reciprocal axes of the conventional cell.", "The remaining notes are on the crystal's structure and ground state.", "The gap in r²SCAN+rVV10 is typically 20 to 30% too narrow, by our tests."], "caution": "The crystal's structure or ground state is in some doubt; see the notes after the results.", "structure": {"cell": {"a": 5.485, "b": 13.368, "c": 13.211}, "sites": [["Y", "8f", 0, 0.1491, 0.0601], ["Zr", "4c", 0, 0.8039, 0.25], ["Se", "4c", 0, 0.2636, 0.25], ["Se", "8f", 0, 0.0488, 0.6238], ["Se", "8f", 0, 0.3183, 0.5809]], "relaxed_in": "r²SCAN+rVV10", "starting_structure": "a calculated one from the Alexandria database"}, "values": {"r²SCAN_gap_without_the_coupling_eV": 1.41, "r²SCAN_gap_with_the_coupling_eV": 1.38, "valence_top_at": "Γ", "conduction_bottom_at": "near k = (0.14, 1, 0)", "valence_spin_splitting_meV": 0, "valence_spin_splitting_coefficient_α_eV_Å": 0, "conduction_spin_splitting_meV": 0, "conduction_spin_splitting_coefficient_α_eV_Å": 0}, "ground_state": {"method": "r²SCAN+rVV10", "program": "dft", "energy_above_hull_meV_per_atom": 119, "magnetic_order": "none"}, "notes_on_the_results": {"notes": ["Without the coupling, neither edge is a threefold level that lies clear of the other bands, so no split-off energy is given.", "The remaining notes are on the crystal's structure and ground state.", "Another structure of this formula, one built by analogy with a form of Sm₂ZrSe₅, in space group Pnma, lies 109 meV per atom below the crystal."]}, "run_times": {"this_property": ["r²SCAN single point, 2 runs (16 atoms): 16 s (24 k-points) and 27 s (80 k-points) on 4 vCPUs (Intel Xeon).", "r²SCAN single point with band energies (16 atoms, 24 k-points, bands at 45 k-points): 16 s on 16 vCPUs (Intel Xeon).", "r²SCAN single point with band energies, 3 runs (16 atoms, 24 k-points): from 23 s to 35 s (both of those: bands at 7 k-points) on 4 vCPUs (Intel Xeon), summing to 89 s.", "r²SCAN+SOC single point with band energies (16 atoms, 24 k-points, with a search for the band edges over many further k-points): 28 s on 16 vCPUs (Intel Xeon).", "Together these used 21 vCPU-minutes."]}}